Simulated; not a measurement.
{"formula": "LiTaO3", "space_group": "R3c", "property": "pair of antisites", "of": {"defect": "Li and Ta on each other's sites", "charge": 0}, "method": {"name": "r²SCAN supercell, relaxed in a fixed cell", "program": "dft", "known_error": "It wasn't checked against measurement; in seven tests a larger cell changed it by up to 0.34 eV, and may change it by more where the two atoms aren't neighbours or leave their sites."}, "notes": ["Two nearby atoms of unlike elements, from among Li and Ta, were exchanged in a supercell of 80 atoms that repeats every 10.3 Å, and all atoms were relaxed in the fixed cell.", "Only the neutral defect was calculated, though in a crystal with a gap a charged one may cost less.", "The values leave out spin–orbit coupling.", "The remaining notes are on the crystal's structure and ground state.", "In a wide-gap oxide of Ti, V, Nb, Ta, Mo or W, the gap in r²SCAN is typically 0 to 15% below the measured edge of absorption, by our tests.", "With spin–orbit coupling a gap in r²SCAN is usually too narrow, so it needn't be nearer the real one than the gap without."], "caution": "The crystal's structure or ground state is in some doubt; see the notes after the results.", "structure": {"cell": {"a": 5.137, "c": 13.801}, "sites": [["Li", "6a", 0, 0, 0], ["Ta", "6a", 0, 0, 0.2169], ["O", "18b", 0.0472, 0.3437, 0.2857]], "relaxed_in": "r²SCAN", "starting_structure": "a measured one from the Crystallography Open Database"}, "values": {"energy_to_exchange_two_nearby_atoms_eV": 2.2}, "ground_state": {"method": "r²SCAN", "program": "dft", "energy_above_hull_meV_per_atom": 0, "magnetic_order": "none"}, "notes_on_the_results": {"notes": ["The cheapest pair is Li–Ta (2.99 Å), whose exchange takes 2.20 eV.", "The mean distance to the atoms that were nearest to each site goes from 2.16 to 1.99 Å with Ta on Li's site and from 1.99 to 2.20 Å with Li on Ta's site. The only distance that shortens by 0.4 Å or more, to under 3.6 Å, is Li–Li, from 3.91 to 3.50 Å.", "The crystal's gap in r²SCAN is 4.36 eV, and the swap leaves no level deep in it, and no free electrons or holes.", "A learned potential (PET-OMat) gave DFT its first guesses, and found no other low minimum by pushing the atoms around this pair, leaving aside any in which it goes back. Also relaxed: Li–Ta (3.05 Å), 0.45 eV higher; Li–Ta (3.37 Å), 1.10 eV higher.", "The remaining notes are on the crystal's structure and ground state.", "Learned potentials relaxed some other structures of this formula and put them higher, and DFT didn't calculate them, so one may still be lower."]}, "run_times": {"this_property": ["The learned potential PET-OMat, relaxations of a supercell with an antisite pair (80 atoms, 3 defect positions): 81 s on 16 vCPUs (Intel Xeon).", "r²SCAN relaxation in a fixed cell, 4 runs (80 atoms, 2×2×2 k-mesh): from 50 s (7 steps) to 5.7 min (10 steps) on 16 vCPUs, summing to 11 min.", "r²SCAN single point, 7 runs (80 atoms): from 14 s (25 k-points) to 2.2 min (2×2×2 k-mesh, spin-polarised) on 16 vCPUs (AMD EPYC), summing to 7.1 min.", "r²SCAN single point (10 atoms, 200 k-points): 3 s on 4 vCPUs (AMD EPYC).", "Together these used 5.1 vCPU-hours.", "Its runs, timed or not, include those on the perfect crystal."]}}